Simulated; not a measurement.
{"formula": "BiScTe3", "space_group": "R3m", "property": "point defect", "of": {"defect": "Bi on Sc's site"}, "method": {"name": "r²SCAN+rVV10 supercell at one k-point, searched from several starting structures in PBEsol, corrected for its size, and set against HSE06's band edges", "program": "VASP 6.6.1, with our DFT code for the band edges and the permittivity, and pydefect 0.10.1 for the correction", "known_error": "This sort of defect wasn't checked systematically, but donors' levels deeper than 0.1 eV were 0.4 eV from measured ones on average, and anion vacancies' 0.6 eV; formation energies were 0.5 eV off for Schottky and Frenkel pairs, nearly all in halides, and a like calculation of neutral oxygen vacancies was 0.8 eV off."}, "notes": ["Charges from +2 to 0 were calculated, in a supercell of 50 atoms whose images lie 11.2 Å apart. There, at one mean-value k-point, away from Γ, VASP relaxed ten defect structures with PBEsol, and then, with r²SCAN+rVV10, the best at each charge that the defect held. A relaxation stops, often at its first step in the second functional, once it is predicted to gain under 4 meV more in the first or 8 meV in the second, and that gain is counted. One that runs out of steps may have up to 50 meV left. The size correction (after Kumagai and Oba) uses a static permittivity of 17 to 43 by axis.", "Only the nearest neighbours are listed, so longer bonds may be left out.", "The remaining notes are on the crystal's structure and ground state.", "Without spin–orbit coupling, the gap in r²SCAN+rVV10 of a compound of Pb, Bi or Po can be far wider than the real one, as it is in PbTe and Bi₂Te₃.", "With spin–orbit coupling a gap in r²SCAN+rVV10 is usually too narrow, so it needn't be nearer the real one than the gap without."], "caution": "Some of these results are doubtful; see the notes after them.", "values": {"host_band_gap_eV": 1.29, "stable_charges": [0], "further_charges_may_be_stable": true, "transition_levels": [], "formation_energy_with_fermi_level_at_valence_band_top_eV": {"0": -0.05}, "formation_energy_with_fermi_level_in_mid_gap_eV": -0.05, "growth_for_these_energies": {"favours_the_defect": "most", "chemical_potentials_from_elements_at_0_K_eV": {"Bi": -0.67, "Sc": -3.6}, "in_equilibrium_with": ["the phases into which the crystal would decompose, in its place", "solid Bi₂Te₃ from the Materials Project", "solid Sc₂Te₃ from the Materials Project"]}}, "structure": {"cell": {"a": 4.248, "c": 30.965}, "sites": [["Bi", "3a", 0, 0, 0], ["Sc", "3a", 0, 0, 0.2038], ["Te", "3a", 0, 0, 0.3895], ["Te", "3a", 0, 0, 0.5946], ["Te", "3a", 0, 0, 0.8221]], "relaxed_in": "r²SCAN+rVV10", "starting_structure": "a calculated one, made by putting other elements into a structure from the Materials Project or the Crystallography Open Database and relaxing it with the learned potential PET-OMat"}, "ground_state": {"method": "r²SCAN+rVV10", "program": "our DFT code", "energy_above_hull_meV_per_atom": 23, "magnetic_order": "none"}, "notes_on_the_results": {"notes": ["Aligned by the mean electrostatic potential, HSE06's valence-band top lies 0.11 eV below r²SCAN+rVV10's, and its conduction-band bottom 0.17 eV above r²SCAN+rVV10's, whose gap is 1.01 eV with the supercell's settings. Spin–orbit coupling is left out, and may narrow that gap by up to about 1 eV. Unless it is said below, a deep level stays put while those edges move, so its depth changes by that edge's shift.", "The defect is neutral at every Fermi level, with no level in the gap.", "At a charge of 0, it has 6 Te at 2.96 to 3.26 Å, where Sc had 6 Te at 2.87 to 3.03 Å.", "These energies put the crystal 23 meV per atom above its competing phases of other formulas, which is within the functional's error, so it is taken as level with them, which narrows the chemical potentials' range or fixes them.", "No run was made at a negative charge, since the search stops where PBEsol shows no level of the defect's own for more electrons, so such a state isn't ruled out.", "When neutral it costs about nothing, so it mixes freely with the host."]}, "run_times": {"this_property": ["Our DFT code, r²SCAN single point, 2 runs (5 atoms): 5 s (64 k-points) and 17 s (338 k-points) on 4 vCPUs (Intel Xeon).", "Our DFT code, r²SCAN single point with band energies, 5 runs (5 atoms): from 4 s (121 k-points, bands at 4 k-points) to 8 s (64 k-points, bands at 49 k-points) on 4 vCPUs, summing to 30 s.", "Our DFT code, HSE06 single point with band energies (5 atoms, 100 k-points, bands at 3 k-points): 93 s on 16 vCPUs (AMD EPYC).", "Our DFT code, r²SCAN DFPT Γ-point phonons, permittivity and Born charges with their ground state (5 atoms, 169 k-points, further k-points of its own for the field's response): 38 s on 16 vCPUs (AMD EPYC).", "pydefect, finite-size charge corrections, 5 runs: 2 to 3 s each on 4 vCPUs, summing to 12 s.", "Its runs, timed or not, include those on the perfect crystal, and any on an element, but not those behind its hull of competing phases."]}}